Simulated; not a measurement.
{"formula": "Sc3Bi2Te", "space_group": "C2/m", "property": "relaxed structure and formation energy", "method": {"name": "r²SCAN+rVV10", "program": "our DFT code", "known_error": "On compounds with a large volume per atom in our tests, it missed measured formation enthalpies by 0.06 eV per atom and volumes by 1.7% on average. Its competing phases and elements may have used one too. Put on one zero, their energies agreed within 0.13 meV per atom in nine of ten, but about one magnetic run in fifty ended in another state."}, "notes": ["A learned potential took the relaxation's first steps, and DFT finished it. No distortion of lower symmetry was looked for, except any that an order of spins or orbitals brings, so the crystal may be unstable against one.", "The hull is built from a list of measured and predicted phases of these elements, in the same method. Most of those were relaxed by a learned potential and then loosely by DFT, which in a few left the potential's cell as it was.", "In our tests the cohesive energies of 22 transition metals missed by 0.4 eV per atom on average, and a compound carries its elements' errors in proportion.", "Without spin–orbit coupling, which lowers free atoms of Tl, Pb, Bi and Po, the cohesive energy is too high.", "The states at the Fermi level are averaged over about 0.1 eV.", "A label such as Sc1 counts that element's sites, in the structure's order.", "The formation energy is relative to hcp Sc (ferromagnetic in r²SCAN+rVV10, unlike the real metal; the moments lower it by about 40 meV per atom), rhombohedral Bi and trigonal Te.", "Our list of phases has no other structure of this formula, so none was compared."], "values": {"formation_energy_eV_per_atom": -1.02, "energy_above_hull_meV_per_atom": 20, "cohesive_energy_eV_per_atom": 4.39, "band_gap_eV": 0.0, "states_at_fermi_level_per_eV_per_atom": 0.39, "unenhanced_sommerfeld_coefficient_mJ_per_K2_per_mol_of_atoms": 0.92, "density_g_per_cm3": 7.17, "volume_Å3_per_atom": 26.25, "magnetic_order": "none", "formation_energy_with_spin_orbit_eV_per_atom": -1.003, "band_gap_with_spin_orbit_eV": 0.0, "states_at_fermi_level_with_spin_orbit_per_eV_per_atom": 0.4, "dimensions_of_bonding": 3, "is_polar": false, "nearest_neighbours_Å": {"Sc–Bi": 2.96, "Sc–Te": 2.98}, "neighbours": {"Sc1": "4 Bi (2 at 2.96, 1 at 2.97 and 1 at 2.98 Å) and 2 Te at 2.98 Å", "Sc2": "4 Bi (2 at 2.96 and 2 at 2.97 Å) and 2 Te at 2.99 Å", "Bi1": "6 Sc (4 at 2.96 and 2 at 2.98 Å) [octahedron]", "Bi2": "6 Sc at 2.97 Å [octahedron]", "Bi3": "6 Sc (4 at 2.96 and 2 at 2.97 Å) [octahedron]", "Te": "6 Sc (2 at 2.98 and 4 at 2.99 Å) [TeSc₆ octahedron]"}, "lowest_mixture_of_other_formulas": [{"formula": "Sc2BiTe", "space_group": "Pbcm", "share_of_atoms": 0.667, "formation_energy_eV_per_atom": -1.129, "structure_is_from": "OQMD"}, {"formula": "ScBi", "space_group": "P6_3/mmc", "share_of_atoms": 0.333, "formation_energy_eV_per_atom": -0.864, "structure_is_from": "our own calculations"}], "energy_above_that_mixture_meV_per_atom": 20}, "structure": {"cell": {"a": 7.278, "b": 12.61, "c": 7.28, "beta": 109.48}, "sites": [["Sc", "4i", 0.2524, 0, 0.7517], ["Sc", "8j", 0.2502, 0.1658, 0.2478], ["Bi", "2a", 0, 0, 0], ["Bi", "2d", 0, 0.5, 0.5], ["Bi", "4g", 0, 0.3329, 0], ["Te", "4h", 0, 0.1666, 0.5]], "relaxed_in": "r²SCAN+rVV10", "before_relaxation": {"source": "a calculated one from the Alexandria database", "space_group": "C2/m", "cell": {"a": 7.333, "b": 12.697, "c": 7.324, "beta": 109.46}, "sites": [["Sc", "4i", 0.2492, 0, 0.749], ["Sc", "8j", 0.2494, 0.1668, 0.2488], ["Bi", "2a", 0, 0, 0], ["Bi", "2d", 0, 0.5, 0.5], ["Bi", "4g", 0, 0.334, 0], ["Te", "4h", 0, 0.1669, 0.5]]}}, "notes_on_the_results": {"notes": ["The values with spin–orbit coupling rest on a further run, with no atom moved. All the others leave it out. In our tests on six compounds, our DFT code and VASP differed by 0.01 eV per atom on average in the coupling's effect on the formation energy. The coupling's change in the states at the Fermi level is only rough, above all near a band's edge, since its tetrahedra aren't corrected for the bands' curvature.", "No lower state came from starting with parallel spins."]}, "run_times": {"relaxation_and_ground_state": ["The learned potential PET-MAD, first guess at the structure, which DFT may not use (12 atoms): 10 s on 4 vCPUs (Intel Xeon).", "Our DFT code, r²SCAN+rVV10 single point (12 atoms, 36 k-points, spin-polarised): 14 s on 4 vCPUs (AMD EPYC).", "Our DFT code, r²SCAN+rVV10 single point, 4 runs (12 atoms): from 4 s (5×5×5 k-mesh, light settings) to 14 s (288 k-points) on 16 vCPUs (AMD EPYC), summing to 41 s.", "Our DFT code, r²SCAN+rVV10 relaxation (12 atoms, 5×5×5 k-mesh, 4 steps): 13 s on 16 vCPUs (AMD EPYC).", "Our DFT code, r²SCAN+rVV10 single point with band energies (12 atoms, 160 k-points, bands at 241 k-points): 30 s on 16 vCPUs (AMD EPYC).", "Our DFT code, r²SCAN+rVV10 single point with density of states (12 atoms, 4×4×4 k-mesh, 8×8×8 k-mesh for the density of states): 14 s on 16 vCPUs (AMD EPYC).", "Our DFT code, r²SCAN+rVV10+SOC single point with density of states (12 atoms, 4×4×4 k-mesh, 8×8×8 k-mesh for the density of states): 54 s on 16 vCPUs (AMD EPYC).", "Together these used 42 vCPU-minutes."]}}